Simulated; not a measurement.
{"formula": "Cs3PmNb2O8", "space_group": "P-3m1", "property": "effective masses", "method": {"name": "r²SCAN without spin–orbit coupling or phonons, as the bare bands' conductivity masses, averaged over each edge's carriers at 300 K", "program": "Our DFT code and BoltzTraP2 26.3.1"}, "notes": ["A carrier's mass is the harmonic mean over directions.", "The distance to the next band is the least at one k-point, among the states within 0.1 eV of the edge.", "Real 4f levels, which are left out, can lie within the gap, and then take the place of a band edge.", "The remaining notes are on the crystal's structure and ground state.", "Pm is calculated as trivalent, with its 4f electrons held in the core, so their moment and levels are left out. Its PAW file is pslibrary's, regenerated with an added f projector that was set by agreement with VASP.", "The gap in r²SCAN is usually too narrow, but the 4f levels that are left out, above all Pr's and Tb's, can really lie inside a wide gap, and make the real one narrower still."], "caution": "Some of these results are doubtful; see the notes after them.", "values": {"electron_mass_mₑ": 0.95, "electron_masses_by_direction_mₑ": {"in the ab plane": 0.75, "along c": 2.1}, "electron_density_of_states_mass_mₑ": 1.6, "effective_density_of_conduction_states_at_300_K_per_cm3": 5e+19, "conduction_bottom_at": "Γ", "distance_to_the_next_conduction_band_eV": 0.0, "hole_mass_mₑ": 5.4, "hole_masses_by_direction_mₑ": {"in the ab plane": 6.4, "along c": 4.2}, "hole_density_of_states_mass_mₑ": 12, "effective_density_of_valence_states_at_300_K_per_cm3": 1e+21, "valence_top_at": "M", "distance_to_the_next_valence_band_eV": 0.0}, "structure": {"cell": {"a": 6.395, "c": 8.368}, "sites": [["Cs", "1a", 0, 0, 0], ["Cs", "2d", "1/3", "2/3", 0.291], ["Pm", "1b", 0, 0, 0.5], ["Nb", "2d", "1/3", "2/3", 0.7375], ["O", "2d", "1/3", "2/3", 0.9516], ["O", "6i", 0.1734, 0.8266, 0.664]], "relaxed_in": "r²SCAN", "starting_structure": "a calculated one from the Alexandria database"}, "ground_state": {"method": "r²SCAN", "program": "our DFT code", "energy_above_hull_meV_per_atom": 11, "magnetic_order_without_4f_moments": "none"}, "notes_on_the_results": {"notes": ["Two bands meet at the conduction bottom, to within 5 meV."], "on_the_method": {"known_error": "We have no test on bands as narrow as its holes', whose masses depend strongly on the functional, and whose real carriers often hop as small polarons."}}, "run_times": {"this_property": ["Our DFT code, r²SCAN single point with band energies (14 atoms, 36 k-points, bands at 31 k-points): 17 s on 4 vCPUs (Intel Xeon).", "Our DFT code, r²SCAN single point with band energies, 4 runs (14 atoms, 36 k-points): from 12 s (bands at 81 k-points) to 21 s (bands at 320 k-points) on 16 vCPUs (Intel Xeon), summing to 70 s.", "BoltzTraP2, band interpolation and Boltzmann transport (14 atoms, 10 bands, 271 irreducible k-points): 5 s on 4 vCPUs (Intel Xeon).", "Together these used 20 vCPU-minutes."]}}